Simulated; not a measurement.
{"property": "XPS core-level shifts at a defect", "host": "bulk 2H-MoS₂", "formula": "MoS2", "space_group": "P6_3/mmc", "defect": "Cl on a site of S next to Re on a site of Mo", "symbol": "Cl_S–Re_Mo(0)", "charge": 0, "series": ["Core-level shifts of Cl in bulk 2H-MoS₂", "Core-level shifts of Re in bulk 2H-MoS₂", "Core-level shifts of the host's atoms around a guest on a site of S next to Re on a site of Mo in bulk 2H-MoS₂"], "method": "Every value is calculated by DFT, and not measured, in the plane-wave PAW program VASP 6.6.1. The cell has 120 sites, on the measured lattice (Physical Review B 65, 0921051, 2002), with one mean-value k-point, a cutoff of 320 eV and the PAW files Cl_GW, Mo_sv, Re_pv and S_GW. The start is the lowest state of this charge in an earlier search of many sites, shapes and spins, in r²SCAN and HSE06. Its relaxation is in the meta-GGA r²SCAN, as a closed shell. That state's bonds, charges and core levels are used to choose at most three atoms, within 5.5 Å of the defect. On that structure, r²SCAN, the screened hybrid HSE06 and the GGA PBEsol give each one's binding energy as the difference of two total energies (ΔSCF), without and with a whole core hole. Its electron leaves the cell, the valence electrons relax, and the atoms and the other core electrons are held. The hole has no spin, and there is no spin–orbit coupling. Such an energy holds a constant of the PAW file, so only its shift is given, from a reference in the same supercell. Our own code aligns each cell with the perfect one by its far atoms' core levels, and takes out the potential of a charged defect's images, as Kumagai and Oba's point charges (Phys. Rev. B 89, 195205) in the crystal's calculated static permittivity. Bader charges are from critic2, with the smooth valence density summed in the whole density's basins, so they can differ from all-electron ones. The warm-ups start from neutral atoms' density, which in a charged cell draws a harmless warning from VASP's mixer (BRMIX).", "definitions": "A positive shift is to a higher binding energy. It's that between two peaks of one sample, with one Fermi level, in the limit of few defects. A defect that moves the Fermi level also moves all the peaks together, which isn't counted. A charged defect's own potential is counted, with no screening by free carriers or by a nearby defect of the other sign. The initial-state part is from the Kohn–Sham core level in the ground state, and the screening part is the rest, which is negative where the electrons screen the hole better than at the reference. The final state is the one that an SCF with a closed shell reached, and there are no satellites, widths or intensities. Few atoms lie beside a dilute defect, so a shift doesn't show that its peak could be seen. A small v is a vacancy.", "lab_check": "This method missed its lab check, whose mark was a mean miss of 25%. On 36 shifts of a host's atom with one or two known bonds changed, r²SCAN's mean miss was 0.63 eV, or 56% of the measured shifts' mean size (59% in HSE06 and 52% in PBEsol). Of the 34 that were measured at 0.3 eV or more, it gave 33 the right sign and 1 almost no shift, but it gave the smaller shift of Si–H in silicon the wrong sign. All are lines of O, C, Si, Ge or As, so no metal's line was checked, and none was measured at a lone defect in a bulk crystal. They are of the same bond at a surface, at an interface or in a film, where its strain, screening and charge differ. Our shift was too large in 13 of the 14 where our defect was charged (mostly O–H), and too small in 15 of the 22 where it was neutral. On 6 shifts between two forms of a guest, mostly in heavily doped or implanted samples, r²SCAN's mean miss was 2.55 eV (89%), with every sign right. Most of that miss is from two shifts in SiO₂ between forms of opposite charge, which it made about 2.5 times too large.", "known_error": "In our tests in r²SCAN, a cell about twice as large moved 35 shifts at 16 charged defects by a mean 0.02 eV (1.5% of their mean size) and at most 0.08, and 12 shifts at 6 neutral ones by a mean 0.04 eV (6%) and at most 0.15, at a deep defect in silicon. A cutoff of 600 eV with harder PAW files for the light elements moved 20 shifts by a mean 0.01 eV (0.7%). Like atoms' core levels in the perfect cells differ by up to 0.04 eV, and mostly by under 0.01, so a shift of under 0.1 eV means little. Searching 61 defects again, with three times the random moves, found a lower state at 7 of their 183 stable charges (4%).", "notes": ["Re's PAW file holds its 5s shell frozen. It wasn't tested, but in our tests on gas molecules such files made Hf's, Ta's and Pt's 4f shifts 20, 16 and 3% larger than all-electron ΔSCF's in PySCF.", "In our test on one pair of gas molecules, the frozen core of this PAW file for Mo made the Mo 3d shift 7% larger than all-electron ΔSCF's in PySCF."], "lines": [{"line": "Cl 2p", "atom": "Cl1", "which": "the defect's own Cl", "neighbours_in_r²SCAN": "2 Mo at 2.49 Å, 4 S at 2.97 to 3.21 Å and 1 Re at 3.12 Å", "Bader_charge_in_r²SCAN_e": -0.52, "against": "the line of Cl_S(+1) in the same crystal", "shift_eV": {"r²SCAN": -1.93, "PBEsol": -1.86}, "no_value": {"HSE06": "In the ground state, the electrons didn't pass our tests of convergence."}, "agreement_between_methods": "The two methods agree on the sign. They span 0.07 eV, or 4% of their mean size.", "parts_in_r²SCAN_eV": {"initial_state": -1.92, "screening": -0.01}, "alignment_and_images_included_in_r²SCAN_eV": -0.3, "reference_sites_in_r²SCAN": [{"neighbours": "3 Mo at 2.47 Å and 1 S at 3.15 Å", "Bader_charge_e": -0.49}]}, {"line": "Re 4f", "atom": "Re2", "which": "the defect's own Re", "neighbours_in_r²SCAN": "5 S at 2.31 to 2.38 Å", "Bader_charge_in_r²SCAN_e": 0.85, "against": "the line of Re_Mo(+1) in the same crystal", "shift_eV": {"r²SCAN": -1.51, "PBEsol": -1.44}, "no_value": {"HSE06": "In the ground state, the electrons didn't pass our tests of convergence."}, "agreement_between_methods": "The two methods agree on the sign. They span 0.07 eV, or 5% of their mean size.", "parts_in_r²SCAN_eV": {"initial_state": -1.5, "screening": -0.01}, "alignment_and_images_included_in_r²SCAN_eV": -0.27, "reference_sites_in_r²SCAN": [{"neighbours": "6 S at 2.38 Å", "Bader_charge_e": 0.92}]}, {"line": "Mo 3d", "atom": "Mo8", "which": "the Mo whose bonds the defect changes most, or one of several such, which is on or near a site of its own, 2.5 Å from the nearest part of the defect", "neighbours_in_r²SCAN": "5 S at 2.39 to 2.41 Å and 1 Cl at 2.49 Å", "Bader_charge_in_r²SCAN_e": 1.26, "against": "the line of Mo in the perfect crystal", "shift_eV": {"r²SCAN": 0.05, "PBEsol": 0.07}, "no_value": {"HSE06": "In the ground state, the electrons didn't pass our tests of convergence."}, "agreement_between_methods": "The two methods agree that it's within 0.1 eV of zero. They span 0.02 eV.", "parts_in_r²SCAN_eV": {"initial_state": 0.14, "screening": -0.09}, "alignment_and_images_included_in_r²SCAN_eV": -0.05, "reference_sites_in_r²SCAN": [{"neighbours": "6 S at 2.40 Å", "Bader_charge_e": 1.24}]}], "structure_in_r²SCAN": {"shape": "One Cl lies 0.48 Å from a 3-fold site of S, with 2 Mo at 2.49 Å, 4 S at 2.97 to 3.21 Å and 1 Re at 3.12 Å. One Re lies on a 6-fold site of Mo, with 5 S at 2.31 to 2.38 Å. Those two atoms are 3.12 Å apart.", "largest_force_eV_per_Å": 0.03, "triplet_above_the_closed_shell_at_this_structure_and_k_point_eV": 0.53, "nearest_and_most_shifted_atoms": {"columns": "atom, x, y and z (Å from the defect's middle), Bader charge (e), and initial-state shift (eV; Cl 2p, Mo 3d, Re 4f and S 2p) from its own site in the perfect crystal, or for one of the defect's own atoms from its reference", "rows": ["Cl1 0.001 1.139 1.065 -0.52 -1.92", "Re2 -0.001 -1.139 -1.065 +0.85 -1.50", "S3 0.000 0.798 -2.326 -0.62 +0.19", "S4 -1.647 -1.960 -2.480 -0.56 +0.08", "S5 1.647 -1.959 -2.480 -0.56 +0.08", "S6 -1.511 -1.887 0.620 -0.59 +0.09", "S7 1.510 -1.887 0.620 -0.59 +0.09", "Mo8 1.570 1.738 -0.771 +1.26 +0.14", "Mo9 -1.570 1.737 -0.770 +1.25 +0.14", "S10 -1.605 3.610 0.725 -0.60 +0.05", "S11 1.606 3.611 0.723 -0.60 +0.05", "Mo12 -1.596 -3.764 -0.895 +1.25 -0.04", "Mo13 1.595 -3.763 -0.895 +1.25 -0.04", "Mo14 -3.166 -1.015 -0.857 +1.26 +0.01", "Mo15 3.165 -1.014 -0.857 +1.26 +0.01", "S16 1.594 1.735 3.785 -0.62 -0.01", "S17 -1.585 3.528 -2.370 -0.61 +0.07"]}, "references": {"Cl_S(+1)": "One Cl lies on a 3-fold site of S, with 3 Mo at 2.47 Å and 1 S at 3.15 Å.", "Re_Mo(+1)": "One Re lies on a 6-fold site of Mo, with 6 S at 2.38 Å."}, "primitive_cell_Å": ["3.1690 0.0000 0.0000", "-1.5845 2.7444 0.0000", "0.0000 0.0000 12.3240"], "supercell_matrix": [[4, 0, 0], [0, -1, -1], [3, 5, 0]], "nearest_image_Å": 12.7}, "run_times": ["r²SCAN relaxation in VASP, with core levels and a triplet's single point, 3 runs (120 atoms): 541 to 706 s each on 16 vCPUs (AMD EPYC).", "r²SCAN relaxation of the perfect cell in VASP, with core levels (120 atoms): 196 s on 16 vCPUs (AMD EPYC).", "r²SCAN single point in VASP, and its Bader charges in critic2, 4 runs (120 atoms): 137 to 271 s each on 16 vCPUs (AMD EPYC, Intel Xeon).", "r²SCAN single points without a core hole and with each, in VASP, from a semilocal warm-up, 5 runs (120 atoms): 275 to 1,620 s each on 16 vCPUs (AMD EPYC, Intel Xeon).", "HSE06 single point without a core hole, in VASP, from a semilocal warm-up, 4 runs (120 atoms): 681 to 16,647 s each on 16 vCPUs (AMD EPYC, Intel Xeon).", "HSE06 single point with a core hole, in VASP, from a semilocal warm-up, 7 runs (120 atoms): 765 to 13,952 s each on 16 vCPUs (AMD EPYC, Intel Xeon).", "PBEsol single points without a core hole and with each, in VASP, from a semilocal warm-up, 5 runs (120 atoms): 154 to 526 s each on 16 vCPUs (AMD EPYC).", "PBEsol single point without a core hole, in VASP, from a semilocal warm-up (120 atoms): 152 s on 16 vCPUs (AMD EPYC)."]}